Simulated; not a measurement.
{"material": "Sn(100) on CaTiO₃(001) (orthorhombic perovskite structure)", "family": "metal films on oxides and halides", "design": {"metal": "Sn(100)", "substrate": "CaTiO3(001)"}, "interface": "Sn(100) on CaTiO₃(001) (orthorhombic perovskite structure)", "metal_structure": "β-tin", "model": "A clean film on a clean face, at 0 K. It is strained to a common cell with at least six of its atoms to a layer, and never to a smaller one or a multiple of that, even where the two lattices match, so it usually meets the face at many different sites. The work of adhesion is the work to part them, or twice the metal's surface energy if that is less. The contact angle follows from it by the Young–Dupré equation.", "method": "r²SCAN+rVV10 with PAW at 450 eV, in the DFT code. The learned potential PET-MAD searched for the face's reconstruction and the film's placing, and DFT relaxed the lowest that it found, with the ceramic's lower half held and the film's outer layers rigid. There is no dipole correction. Each material's crystal and surface energy, and an insulator's band edges, were calculated once beforehand, and aren't among this design's timed runs.", "check_against_measurements": {"summary": "The work of adhesion was compared with published wetting, mostly read at second hand (Harding 1970, Ogino 1973, Li 1992, Gladkikh 2015, and others). Nearly all is of liquid drops, whose works were divided by 0.78, the median ratio of the liquids' measured tensions to the calculated surface energies. On 46 pairs, changes were 0.73 J/m² off, against 0.84 for predicting none, but changes of substrate alone were no better than predicting none, and Fe, Co and Ni on silica came out about 1 J/m² too low. So the least change is supported only for a change of metal. A single contact angle, fitted to all pairs, does better, at 0.60. Pairs that reacted in the laboratory were left out, though some are allowed here, such as Ti on MgO. The angle was not scored, and the height and the barrier are unchecked. Three pairs that were found later, on Y₂O₃ and BaTiO₃, were missed by 0.4 to 0.6 J/m², and leave those figures nearly as they are. Only 16 of the listed crystals were compared, so the rest are unchecked, as are films of Sb, Bi and compounds.", "properties": {"work of adhesion": {"bar": "missed, with an error in a change of 0.73 J/m² where at most 0.45 was allowed, and 73% of signs right where 80% were needed", "least_change_taken_as_resolved": "0.8 J/m²"}}, "failed": {"a work of adhesion's change between two substrates": "an error in a change of 0.68 J/m², against a bar of 0.45 and 0.60 for predicting no change"}}, "known_limit": "The work to part is the strained film's, while the metal's surface energy is the unstrained one. The contact angle, the cap on the work of adhesion and any interface energy therefore mix the two, and may be biased where the strain changes the film's area by over 5%, as it does in this cell. The size of that bias wasn't calculated.", "warnings": ["To fit the cell, the film is strained by over 7% in one direction, far more than a thick film would hold. The work to part is that strained film's, while the metal's surface energy, which sets the contact angle and caps the work of adhesion, is the unstrained one.", "A barrier below about 1 eV may be no barrier at all, since r²SCAN's Fermi level stops near its own conduction edge, which lies up to 0.8 eV below HSE06's.", "There is no Hubbard U, and no spin unless the metal is a magnet, so electrons that pass to the oxide's cations are poorly described."], "work_of_adhesion_J_per_m2": 0.62, "work_to_part_J_per_m2": 0.62, "work_to_part_before_sides_relax_J_per_m2": 0.89, "work_to_part_by_PET_MAD_J_per_m2": 0.29, "given_back_as_sides_relax_J_per_m2": {"film": 0.08, "ceramic": 0.19}, "contact_angle_degrees": 88, "metal_surface_energy_J_per_m2": 0.59, "ceramic_surface_energy_mean_of_both_faces_J_per_m2": 1.35, "first_layer_above_highest_ceramic_atom_angstrom": 2.39, "first_layer_to_nearest_ceramic_atom": {"Sn–O": {"least_angstrom": 2.19, "mean_angstrom": 3.14, "film_atoms": 10, "film_atoms_near_the_least": 2, "near_means_within_angstrom": 0.35}, "Sn–Ca": {"least_angstrom": 3.37, "mean_angstrom": 3.72, "film_atoms": 10, "film_atoms_near_the_least": 3, "near_means_within_angstrom": 0.35}, "Sn–Ti": {"least_angstrom": 3.37, "mean_angstrom": 3.91, "film_atoms": 10, "film_atoms_near_the_least": 4, "near_means_within_angstrom": 0.35}}, "in_the_top_angstrom_of_a_cell_of_the_bare_face": "4 O, 2 Ca and 2 Ti", "area_angstrom2": 82.7, "film_principal_strains": [-0.0355, -0.0737], "angle_as_laid_between_film_shortest_in_plane_bond_and_face_shortest_repeat_degrees": 15.6, "k_mesh": [5, 2, 1], "electron_barrier_with_HSE06_edges_eV": 0.33, "ceramic_HSE06_gap_on_its_mesh_eV": 3.94, "barrier_range_over_the_middle_atoms_eV": 0.75, "barrier_definition": "The bulk's HSE06 conduction edge, lined up on the electrostatic potential at the slab's middle atoms, less the slab's r²SCAN+rVV10 Fermi level. The range is the span of those atoms' line-ups. That span is between single sites of a thin, relaxed slab, and isn't the mean's error. In 173 test designs the innermost atoms alone moved the mean by at most about 0.25 eV.", "bulk_HSE06_and_r2SCAN_edges_seconds_on_16_CPUs": 83, "crystals": ["CaTiO₃ is indexed in Pnma, with a = 5.435 Å, b = 7.608 Å, c = 5.350 Å, as DFT relaxed it. It started from the Crystallography Open Database's entry 1567488, which PET-MAD relaxed first."], "structure_relaxed_by_PET_MAD": {"cell_angstrom": [[5.435, 0.0, 0.0], [0.0, 15.216, 0.0], [0.0, 0.0, 32.671]], "elements": ["O", "O", "O", "O", "O", "O", "Ca", "Ca", "Ti", "Ti", "Ti", "Ti", "Ca", "Ca", "O", "O", "O", "O", "O", "O", "O", "O", "O", "O", "O", "O", "Ca", "Ca", "Ti", "Ti", "Ti", "Ti", "Ca", "Ca", "O", "O", "O", "O", "O", "O", "O", "O", "O", "O", "O", "O", "Ca", "Ca", "Ti", "Ti", "Ti", "Ti", "Ca", "Ca", "O", "O", "O", "O", "O", "O", "O", "O", "O", "O", "O", "O", "Ca", "Ca", "Ti", "Ti", "Ti", "Ti", "Ca", "Ca", "O", "O", "O", "O", "O", "O", "Sn", "Sn", "Sn", "Sn", "Sn", "Sn", "Sn", "Sn", "Sn", "Sn", "Sn", "Sn", "Sn", "Sn", "Sn", "Sn", "Sn", "Sn", "Sn", "Sn", "Sn", "Sn", "Sn", "Sn", "Sn", "Sn", "Sn", "Sn", "Sn", "Sn", "Sn", "Sn", "Sn", "Sn", "Sn", "Sn", "Sn", "Sn", "Sn", "Sn"], "positions_angstrom": [[4.517, 3.744, 5.5], [4.517, 11.352, 5.5], [4.517, 0.058, 5.5], [4.517, 7.666, 5.5], [2.549, 5.705, 5.98], [2.549, 13.313, 5.98], [0.227, 1.901, 6.401], [0.227, 9.509, 6.401], [3.031, 15.163, 6.432], [3.031, 7.555, 6.432], [3.031, 3.855, 6.432], [3.031, 11.463, 6.432], [0.188, 5.705, 6.199], [0.188, 13.313, 6.199], [2.591, 1.901, 6.447], [2.591, 9.509, 6.447], [1.121, 3.99, 7.495], [1.121, 11.598, 7.495], [1.121, 7.42, 7.495], [1.121, 15.028, 7.495], [3.794, 4.058, 8.058], [3.794, 11.666, 8.058], [3.794, 7.352, 8.058], [3.794, 14.96, 8.058], [5.297, 1.902, 8.684], [5.297, 9.509, 8.684], [2.568, 5.705, 9.132], [2.568, 13.313, 9.132], [0.14, 0.014, 9.054], [0.14, 7.622, 9.054], [0.14, 3.789, 9.054], [0.14, 11.397, 9.054], [2.972, 1.901, 9.134], [2.972, 9.509, 9.134], [0.127, 5.705, 9.452], [0.127, 13.313, 9.452], [1.579, 3.496, 10.22], [1.579, 11.104, 10.22], [1.579, 0.308, 10.22], [1.579, 7.916, 10.22], [4.291, 3.526, 10.731], [4.299, 11.12, 10.742], [4.291, 0.275, 10.732], [4.298, 7.901, 10.739], [2.821, 5.726, 11.448], [2.819, 13.292, 11.45], [0.249, 1.9, 11.752], [0.264, 9.509, 11.737], [2.828, 0.019, 11.872], [2.835, 7.606, 11.827], [2.828, 3.778, 11.872], [2.836, 11.41, 11.832], [5.276, 5.653, 11.72], [5.279, 13.361, 11.72], [2.583, 1.901, 12.247], [2.558, 9.51, 12.214], [1.03, 4.044, 12.822], [1.026, 11.673, 12.848], [1.024, 7.343, 12.84], [1.028, 14.974, 12.824], [3.765, 4.037, 13.447], [3.747, 11.601, 13.496], [3.747, 7.418, 13.493], [3.762, 14.982, 13.451], [5.286, 1.902, 14.304], [5.293, 9.509, 14.265], [2.874, 5.677, 14.847], [2.873, 13.342, 14.856], [0.236, 15.184, 14.444], [0.149, 7.54, 14.37], [0.238, 3.832, 14.442], [0.151, 11.476, 14.378], [2.929, 1.901, 14.59], [2.888, 9.51, 14.49], [5.277, 5.729, 14.865], [5.276, 13.289, 14.869], [1.702, 3.725, 15.417], [1.637, 11.291, 15.537], [1.698, 0.076, 15.421], [1.639, 7.725, 15.522], [4.275, 15.615, 17.719], [4.274, 18.694, 17.731], [4.261, 21.71, 18.271], [4.268, 24.758, 17.648], [4.256, 27.825, 18.265], [1.562, 17.104, 18.353], [1.535, 20.121, 18.302], [1.532, 23.124, 17.646], [1.531, 26.293, 17.661], [1.527, 29.311, 18.326], [1.545, 14.231, 21.262], [1.55, 17.29, 21.289], [1.541, 20.352, 21.232], [1.537, 23.402, 21.276], [1.534, 26.389, 21.287], [4.266, 15.564, 20.881], [4.267, 18.616, 20.881], [4.254, 21.676, 21.226], [4.252, 24.675, 20.581], [4.251, 27.686, 21.206], [4.254, 16.029, 24.237], [4.254, 19.072, 24.237], [4.254, 22.115, 24.237], [4.254, 25.158, 24.237], [4.254, 28.201, 24.237], [1.537, 16.79, 24.237], [1.537, 19.833, 24.237], [1.537, 22.876, 24.237], [1.537, 25.919, 24.237], [1.537, 28.962, 24.237], [1.537, 14.507, 27.171], [1.537, 17.55, 27.171], [1.537, 20.594, 27.171], [1.537, 23.637, 27.171], [1.537, 26.68, 27.171], [4.254, 15.268, 27.171], [4.254, 18.311, 27.171], [4.254, 21.354, 27.171], [4.254, 24.397, 27.171], [4.254, 27.441, 27.171]]}, "structure_relaxed_by_DFT": {"cell_angstrom": [[5.435, 0.0, 0.0], [0.0, 15.216, 0.0], [0.0, 0.0, 32.671]], "elements": ["O", "O", "O", "O", "O", "O", "Ca", "Ca", "Ti", "Ti", "Ti", "Ti", "Ca", "Ca", "O", "O", "O", "O", "O", "O", "O", "O", "O", "O", "O", "O", "Ca", "Ca", "Ti", "Ti", "Ti", "Ti", "Ca", "Ca", "O", "O", "O", "O", "O", "O", "O", "O", "O", "O", "O", "O", "Ca", "Ca", "Ti", "Ti", "Ti", "Ti", "Ca", "Ca", "O", "O", "O", "O", "O", "O", "O", "O", "O", "O", "O", "O", "Ca", "Ca", "Ti", "Ti", "Ti", "Ti", "Ca", "Ca", "O", "O", "O", "O", "O", "O", "Sn", "Sn", "Sn", "Sn", "Sn", "Sn", "Sn", "Sn", "Sn", "Sn", "Sn", "Sn", "Sn", "Sn", "Sn", "Sn", "Sn", "Sn", "Sn", "Sn", "Sn", "Sn", "Sn", "Sn", "Sn", "Sn", "Sn", "Sn", "Sn", "Sn", "Sn", "Sn", "Sn", "Sn", "Sn", "Sn", "Sn", "Sn", "Sn", "Sn"], "positions_angstrom": [[4.517, 3.744, 5.5], [4.517, 11.352, 5.5], [4.517, 0.058, 5.5], [4.517, 7.666, 5.5], [2.549, 5.705, 5.98], [2.549, 13.313, 5.98], [0.227, 1.901, 6.401], [0.227, 9.509, 6.401], [3.031, 15.163, 6.432], [3.031, 7.555, 6.432], [3.031, 3.855, 6.432], [3.031, 11.463, 6.432], [0.188, 5.705, 6.199], [0.188, 13.313, 6.199], [2.591, 1.901, 6.447], [2.591, 9.509, 6.447], [1.121, 3.99, 7.495], [1.121, 11.598, 7.495], [1.121, 7.42, 7.495], [1.121, 15.028, 7.495], [3.794, 4.058, 8.058], [3.794, 11.666, 8.058], [3.794, 7.352, 8.058], [3.794, 14.96, 8.058], [5.297, 1.902, 8.684], [5.297, 9.509, 8.684], [2.568, 5.705, 9.132], [2.568, 13.313, 9.132], [0.14, 0.014, 9.054], [0.14, 7.622, 9.054], [0.14, 3.789, 9.054], [0.14, 11.397, 9.054], [2.972, 1.901, 9.134], [2.972, 9.509, 9.134], [0.127, 5.705, 9.452], [0.127, 13.313, 9.452], [1.579, 3.496, 10.22], [1.579, 11.104, 10.22], [1.579, 0.308, 10.22], [1.579, 7.916, 10.22], [4.294, 3.52, 10.701], [4.308, 11.116, 10.715], [4.294, 0.283, 10.702], [4.308, 7.903, 10.715], [2.827, 5.724, 11.428], [2.828, 13.295, 11.428], [0.242, 1.902, 11.779], [0.265, 9.51, 11.752], [2.824, 0.017, 11.869], [2.845, 7.608, 11.833], [2.823, 3.787, 11.868], [2.846, 11.412, 11.833], [5.272, 5.654, 11.744], [5.272, 13.365, 11.744], [2.598, 1.902, 12.228], [2.578, 9.509, 12.192], [1.043, 4.045, 12.81], [1.058, 11.678, 12.838], [1.057, 7.341, 12.837], [1.043, 14.974, 12.81], [3.782, 4.043, 13.423], [3.768, 11.599, 13.478], [3.768, 7.42, 13.477], [3.782, 14.976, 13.424], [5.315, 1.902, 14.256], [5.332, 9.51, 14.213], [2.883, 5.675, 14.832], [2.883, 13.343, 14.835], [0.244, 15.189, 14.452], [0.19, 7.55, 14.378], [0.244, 3.829, 14.452], [0.191, 11.469, 14.379], [2.952, 1.902, 14.563], [2.901, 9.51, 14.471], [5.296, 5.737, 14.84], [5.295, 13.282, 14.84], [1.725, 3.719, 15.39], [1.665, 11.296, 15.529], [1.724, 0.083, 15.393], [1.667, 7.724, 15.526], [4.328, 15.586, 17.52], [4.326, 18.697, 17.523], [4.31, 21.692, 18.219], [4.324, 24.742, 17.526], [4.308, 27.807, 18.22], [1.59, 17.101, 18.239], [1.57, 20.109, 18.249], [1.588, 23.147, 17.706], [1.587, 26.272, 17.71], [1.566, 29.318, 18.266], [1.561, 14.202, 21.17], [1.571, 17.254, 21.15], [1.562, 20.31, 21.152], [1.554, 23.37, 21.108], [1.553, 26.345, 21.099], [4.285, 15.532, 20.601], [4.288, 18.6, 20.6], [4.277, 21.657, 21.151], [4.276, 24.667, 20.482], [4.272, 27.675, 21.144], [4.267, 16.045, 24.121], [4.267, 19.088, 24.121], [4.267, 22.132, 24.121], [4.267, 25.175, 24.121], [4.267, 28.218, 24.121], [1.55, 16.806, 24.121], [1.55, 19.849, 24.121], [1.55, 22.892, 24.121], [1.55, 25.935, 24.121], [1.55, 28.978, 24.121], [1.55, 14.524, 27.054], [1.55, 17.567, 27.054], [1.55, 20.61, 27.054], [1.55, 23.653, 27.054], [1.55, 26.696, 27.054], [4.267, 15.284, 27.054], [4.267, 18.328, 27.054], [4.267, 21.371, 27.054], [4.267, 24.414, 27.054], [4.267, 27.457, 27.054]]}, "run_times": ["search of a film's placings with PET-MAD (120 atoms): 128 s on 16 vCPUs (AMD EPYC).", "r²SCAN+rVV10 relaxation of a slab, 5 runs (40 to 120 atoms): 43 to 308 s each on 16 vCPUs (AMD EPYC).", "r²SCAN+rVV10 levels of a slab (120 atoms): 115 s on 16 vCPUs (AMD EPYC)."]}